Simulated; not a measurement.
{"material": "RhBi₂ on 3C-SiC(001)", "family": "contacts to silicon carbide", "design": {"semiconductor": "3C-SiC", "face": "(001)", "contact": "RhBi2"}, "name": "RhBi₂ on 3C-SiC(001)", "semiconductor": "3C-SiC", "semiconductor_face": "(001)", "contact": "RhBi2", "contact_structure": "relaxed from COD 1540264", "contact_space_group": "P2_1/c", "spin": "none, so any magnetic order is left out", "terminating_element": null, "segregated_element": null, "method": "Periodic cells of alternating semiconductor and contact, each with two interfaces and its own orientation of the contact, which takes the strain. The learned potential PET-MAD chose each cell's endings and arrangement. Our DFT code then relaxed all but the semiconductor's middle in r²SCAN (PAW, 480 eV). A barrier joins r²SCAN's Fermi level to the bulk's HSE06 band edges through the electrostatic potential in that middle, with spin–orbit coupling in the valence edge. It and the interface energy are means of the cell's two interfaces. The interface energy is against the bulk semiconductor and the strained contact, whose strain energy is the learned potential's, at the chemical potentials given, which are in the middle of any range that is left free, and against the pure element for any added atoms. That with no reservoir has each cell at the potentials that favour it least, of those that the two crystals allow. A relaxation has settled once its forces are under 0.12 eV/Å and the next step promises under 0.03 eV, or once they are under 0.35 eV/Å and two steps have gained under 0.03 eV.", "check_against_measurements": {"summary": "This method failed its comparison with measurements on such contacts. Against 8 published barriers of cleanly laid or reacted contacts on bare 6H-SiC, it was 0.39 eV off (root mean square), and 0.18 eV too high on average. Seven more, on oxygen-covered 3C-SiC, were 0.71 eV too low. Over all 15, the difference between two contacts was 0.51 eV off, which is worse than the 0.41 eV of predicting none, and had the right sign in only 12 of 23 pairs that differ by 0.2 eV or more. Most compounds, and interface energies, are unchecked. The calculated gaps are 0.11 to 0.14 eV under the measured ones in Hara's thesis (Kyoto University). So these values are this method's, and aren't known to be a real contact's.", "properties": {}}, "notes": ["with one cell, the barrier is that of the arrangement found, and another search could give a different one", "every interface is clean and at 0 K; the search lets the outer 3 to 4 Å of each crystal mix, which for a reactive metal can take up most or all of the contact, as that may be only 11 Å thick", "the search is short and can miss the lowest arrangement, and the barriers have no image lowering or band bending", "the k-mesh is shifted to leave out the zone's centre, so states at a band's very edge aren't sampled; a negative barrier means that the Fermi level lies in the band, and its size is rough", "VASP supplied the band edges' small steps from the k-mesh to the true extrema, and the spin–orbit shift"], "electron_barrier_eV": 0.9, "hole_barrier_eV": 1.32, "hse06_band_gap_eV": 2.22, "interface_energy_J_per_m2": 1.39, "interface_energy_with_no_reservoir_J_per_m2": 1.97, "values_are": "means over the cells", "cells_without_a_result": 0, "barrier_standard_error_eV": 0.27, "barrier_standard_error_is": "from the 0.27 eV by which such a contact's cells usually scatter", "chemical_potentials_against_the_elements_eV": {"Si": -0.36, "C": -0.36, "Rh": -0.33, "Bi": -0.16}, "cells": [{"contact_face": "(10-1)", "contact_strains_percent": [0.4, -5.4], "area_angstrom2": 47.4, "formula": "C55Bi16Rh13Si60", "electron_barrier_eV": 0.9, "hole_barrier_eV": 1.32, "interface_energy_J_per_m2": 1.39, "rough_electron_barriers_at_the_semiconductors_upper_and_lower_faces_from_the_field_in_its_middle_eV": [1.06, 0.75], "k_mesh": [4, 4, 1], "largest_force_eV_per_angstrom": 0.058, "relaxation_settled": true, "thickest_mixed_layer_angstrom": 0.0, "contact_atoms": 29, "contact_atoms_over_3.6_angstrom_from_the_semiconductors": 17, "structure_from_the_learned_potential": {"lattice_angstrom": [[3.079, 6.157, 0.0], [-6.157, 3.079, 0.0], [-0.138, -0.091, 39.909]], "species": ["Rh", "Rh", "Bi", "Bi", "Bi", "Bi", "Rh", "Rh", "Rh", "Si", "Si", "Si", "Si", "Si", "C", "C", "C", "C", "C", "Si", "Si", "Si", "Si", "Si", "C", "C", "C", "C", "C", "Si", "Si", "Si", "Si", "Si", "C", "C", "C", "C", "C", "Si", "Si", "Si", "Si", "Si", "C", "C", "C", "C", "C", "Si", "Si", "Si", "Si", "Si", "C", "C", "C", "C", "C", "Si", "Si", "Si", "Si", "Si", "C", "C", "C", "C", "C", "Si", "Si", "Si", "Si", "Si", "C", "C", "C", "C", "C", "Si", "Si", "Si", "Si", "Si", "C", "C", "C", "C", "C", "Si", "Si", "Si", "Si", "Si", "C", "C", "C", "C", "C", "Si", "Si", "Si", "Si", "Si", "C", "C", "C", "C", "C", "Si", "Si", "Si", "Si", "Si", "C", "C", "C", "C", "C", "Si", "Si", "Si", "Si", "Si", "Rh", "Rh", "Rh", "Rh", "Bi", "Bi", "Bi", "Bi", "Rh", "Rh", "Bi", "Bi", "Bi", "Bi", "Rh", "Rh", "Bi", "Bi", "Bi", "Bi"], "cartesian_positions_angstrom": [[-5.046, 3.969, -17.221], [-1.574, 2.298, -17.332], [-3.74, 5.984, -16.001], [-0.337, 4.581, -16.298], [-3.755, 2.214, -15.526], [-0.705, 0.775, -15.163], [-1.581, 6.069, -14.346], [-1.536, 3.219, -14.287], [1.484, 4.601, -13.924], [-0.104, 6.073, -12.575], [-0.032, 3.16, -12.559], [-3.18, 3.087, -12.577], [-3.066, 6.238, -12.571], [-5.847, 3.018, -12.522], [0.016, 1.548, -11.51], [0.013, 7.664, -11.495], [-3.122, 4.658, -11.474], [-0.034, 4.625, -11.362], [-3.042, 7.699, -11.372], [-1.531, 1.535, -10.407], [-4.626, 4.64, -10.365], [-1.583, 4.627, -10.342], [1.539, 4.636, -10.333], [-1.5, 7.681, -10.332], [-1.554, 3.069, -9.283], [-4.606, 3.089, -9.27], [1.545, 6.179, -9.266], [1.534, 3.087, -9.257], [-1.542, 6.155, -9.241], [-0.01, 3.081, -8.18], [-6.151, 3.088, -8.177], [-3.077, 3.079, -8.172], [-3.084, 6.162, -8.163], [0.005, 6.16, -8.167], [-0.001, 1.545, -7.083], [-0.0, 4.617, -7.082], [-3.08, 7.706, -7.082], [-3.078, 4.619, -7.078], [-3.08, 1.543, -7.078], [-4.619, 4.621, -5.99], [1.539, 4.621, -5.991], [-1.541, 7.7, -5.989], [-1.539, 4.621, -5.99], [-1.539, 1.541, -5.99], [-4.619, 3.081, -4.9], [1.539, 3.082, -4.901], [1.538, 6.159, -4.9], [-1.539, 3.081, -4.901], [-1.54, 6.16, -4.9], [0.0, 6.157, -3.81], [-3.079, 3.079, -3.81], [-3.079, 6.157, -3.81], [0.0, 0.0, -3.81], [0.0, 3.079, -3.81], [-3.079, 1.539, -2.721], [-3.079, 4.618, -2.721], [-3.079, 7.696, -2.721], [0.0, 1.539, -2.721], [0.0, 4.618, -2.721], [1.539, 4.618, -1.633], [-1.539, 1.539, -1.633], [-1.539, 4.618, -1.633], [-1.539, 7.696, -1.633], [-4.618, 4.618, -1.633], [1.539, 6.157, -0.544], [-1.539, 3.079, -0.544], [-1.539, 6.157, -0.544], [-4.618, 3.079, -0.544], [1.539, 3.079, -0.544], [-3.079, 6.157, 0.544], [0.0, 0.0, 0.544], [0.0, 3.079, 0.544], [0.0, 6.157, 0.544], [-3.079, 3.079, 0.544], [-3.079, 7.696, 1.633], [0.0, 1.539, 1.633], [0.0, 4.618, 1.633], [-3.079, 1.539, 1.633], [-3.079, 4.618, 1.633], [-1.539, 4.618, 2.721], [-1.539, 7.696, 2.721], [-4.618, 4.618, 2.721], [1.539, 4.618, 2.721], [-1.539, 1.539, 2.721], [-1.539, 6.157, 3.81], [-4.618, 3.079, 3.81], [1.539, 3.079, 3.81], [1.539, 6.157, 3.81], [-1.539, 3.079, 3.81], [0.0, 3.077, 4.9], [0.0, 6.155, 4.901], [-3.078, 3.076, 4.901], [-3.078, 6.155, 4.901], [0.0, -0.002, 4.901], [-3.076, 4.615, 5.988], [-0.001, 1.537, 5.988], [0.002, 4.616, 5.99], [-0.001, 7.694, 5.99], [-3.079, 7.694, 5.99], [-4.617, 4.614, 7.079], [-1.54, 1.535, 7.083], [-1.536, 4.615, 7.084], [-1.541, 7.692, 7.085], [1.541, 4.615, 7.087], [-1.539, 3.074, 8.167], [-4.624, 3.078, 8.168], [-4.611, 6.149, 8.168], [1.535, 6.156, 8.176], [-1.533, 6.152, 8.176], [-3.084, 3.07, 9.259], [0.008, 3.072, 9.26], [-0.007, 0.006, 9.27], [-3.071, 6.142, 9.269], [0.002, 6.154, 9.287], [-3.076, 7.692, 10.325], [-3.074, 4.594, 10.346], [0.008, 4.6, 10.348], [-3.085, 1.547, 10.356], [-0.006, 1.549, 10.356], [1.554, 4.616, 11.443], [-1.55, 7.698, 11.458], [-4.618, 4.601, 11.441], [-1.524, 4.468, 11.481], [-1.554, 1.682, 11.504], [-1.555, 6.169, 13.198], [-4.392, 6.138, 13.17], [1.487, 6.131, 13.191], [-4.827, 3.088, 13.217], [-2.742, 4.052, 14.455], [-0.235, 2.006, 14.551], [-3.148, 7.743, 15.101], [-0.058, 6.411, 15.44], [-4.796, 3.659, 16.351], [-2.076, 2.432, 16.632], [-0.783, 4.536, 17.81], [-3.848, 5.923, 17.543], [-0.746, 0.63, 18.194], [-3.95, 2.229, 18.515], [1.388, 4.504, 19.481], [-2.083, 6.21, 19.595], [0.148, 2.338, 20.596], [-3.032, 3.942, 20.908], [-3.072, 7.749, 21.587], [0.158, 6.281, 21.21]]}, "structure_relaxed_in_r2scan": {"lattice_angstrom": [[3.079, 6.157, 0.0], [-6.157, 3.079, 0.0], [-0.092, 0.013, 39.928]], "species": ["Rh", "Rh", "Bi", "Bi", "Bi", "Bi", "Rh", "Rh", "Rh", "Si", "Si", "Si", "Si", "Si", "C", "C", "C", "C", "C", "Si", "Si", "Si", "Si", "Si", "C", "C", "C", "C", "C", "Si", "Si", "Si", "Si", "Si", "C", "C", "C", "C", "C", "Si", "Si", "Si", "Si", "Si", "C", "C", "C", "C", "C", "Si", "Si", "Si", "Si", "Si", "C", "C", "C", "C", "C", "Si", "Si", "Si", "Si", "Si", "C", "C", "C", "C", "C", "Si", "Si", "Si", "Si", "Si", "C", "C", "C", "C", "C", "Si", "Si", "Si", "Si", "Si", "C", "C", "C", "C", "C", "Si", "Si", "Si", "Si", "Si", "C", "C", "C", "C", "C", "Si", "Si", "Si", "Si", "Si", "C", "C", "C", "C", "C", "Si", "Si", "Si", "Si", "Si", "C", "C", "C", "C", "C", "Si", "Si", "Si", "Si", "Si", "Rh", "Rh", "Rh", "Rh", "Bi", "Bi", "Bi", "Bi", "Rh", "Rh", "Bi", "Bi", "Bi", "Bi", "Rh", "Rh", "Bi", "Bi", "Bi", "Bi"], "cartesian_positions_angstrom": [[-5.041, 3.802, -17.153], [-1.644, 2.178, -17.336], [-3.726, 5.83, -15.883], [-0.418, 4.468, -16.363], [-3.735, 2.085, -15.439], [-0.711, 0.595, -15.078], [-1.483, 5.907, -14.331], [-1.529, 3.124, -14.274], [1.171, 4.436, -14.122], [-0.126, 6.073, -12.508], [-0.03, 3.151, -12.514], [-3.153, 3.098, -12.545], [-3.096, 6.235, -12.624], [-5.78, 3.094, -12.507], [0.031, 1.566, -11.472], [0.016, 7.666, -11.477], [-3.112, 4.674, -11.466], [-0.022, 4.624, -11.332], [-3.055, 7.718, -11.434], [-1.525, 1.538, -10.388], [-4.61, 4.653, -10.346], [-1.58, 4.639, -10.33], [1.554, 4.645, -10.336], [-1.52, 7.686, -10.341], [-1.554, 3.076, -9.276], [-4.608, 3.09, -9.271], [1.552, 6.181, -9.261], [1.547, 3.1, -9.25], [-1.547, 6.168, -9.238], [-0.004, 3.093, -8.18], [-6.149, 3.091, -8.173], [-3.078, 3.081, -8.172], [-3.081, 6.17, -8.155], [0.006, 6.167, -8.169], [0.004, 1.552, -7.086], [0.0, 4.626, -7.083], [-3.079, 7.71, -7.075], [-3.076, 4.622, -7.079], [-3.079, 1.546, -7.077], [-4.617, 4.624, -5.99], [1.539, 4.624, -5.989], [-1.539, 7.702, -5.987], [-1.538, 4.622, -5.989], [-1.537, 1.544, -5.992], [-4.618, 3.084, -4.9], [1.54, 3.083, -4.9], [1.539, 6.162, -4.9], [-1.538, 3.082, -4.901], [-1.539, 6.161, -4.9], [0.0, 6.157, -3.81], [-3.079, 3.079, -3.81], [-3.079, 6.157, -3.81], [0.0, 0.0, -3.81], [0.0, 3.079, -3.81], [-3.079, 1.539, -2.721], [-3.079, 4.618, -2.721], [-3.079, 7.696, -2.721], [0.0, 1.539, -2.721], [0.0, 4.618, -2.721], [1.539, 4.618, -1.633], [-1.539, 1.539, -1.633], [-1.539, 4.618, -1.633], [-1.539, 7.696, -1.633], [-4.618, 4.618, -1.633], [1.539, 6.157, -0.544], [-1.539, 3.079, -0.544], [-1.539, 6.157, -0.544], [-4.618, 3.079, -0.544], [1.539, 3.079, -0.544], [-3.079, 6.157, 0.544], [0.0, 0.0, 0.544], [0.0, 3.079, 0.544], [0.0, 6.157, 0.544], [-3.079, 3.079, 0.544], [-3.079, 7.696, 1.633], [0.0, 1.539, 1.633], [0.0, 4.618, 1.633], [-3.079, 1.539, 1.633], [-3.079, 4.618, 1.633], [-1.539, 4.618, 2.721], [-1.539, 7.696, 2.721], [-4.618, 4.618, 2.721], [1.539, 4.618, 2.721], [-1.539, 1.539, 2.721], [-1.539, 6.157, 3.81], [-4.618, 3.079, 3.81], [1.539, 3.079, 3.81], [1.539, 6.157, 3.81], [-1.539, 3.079, 3.81], [-0.001, 3.08, 4.9], [-0.0, 6.158, 4.901], [-3.079, 3.079, 4.901], [-3.079, 6.158, 4.901], [-0.0, 0.0, 4.9], [-3.077, 4.619, 5.987], [-0.003, 1.54, 5.985], [-0.0, 4.619, 5.988], [-0.003, 7.697, 5.988], [-3.081, 7.697, 5.988], [-4.62, 4.619, 7.072], [-1.542, 1.54, 7.079], [-1.538, 4.62, 7.081], [-1.543, 7.696, 7.081], [1.538, 4.62, 7.082], [-1.54, 3.079, 8.165], [-4.63, 3.084, 8.157], [-4.615, 6.155, 8.161], [1.529, 6.162, 8.171], [-1.536, 6.156, 8.172], [-3.091, 3.076, 9.242], [0.006, 3.08, 9.251], [-0.013, 0.009, 9.257], [-3.074, 6.152, 9.257], [-0.003, 6.163, 9.281], [-3.08, 7.701, 10.321], [-3.077, 4.602, 10.331], [0.01, 4.609, 10.35], [-3.099, 1.556, 10.348], [-0.014, 1.553, 10.349], [1.553, 4.608, 11.429], [-1.554, 7.717, 11.448], [-4.62, 4.591, 11.404], [-1.533, 4.496, 11.462], [-1.569, 1.685, 11.483], [-1.591, 6.204, 13.212], [-4.374, 6.114, 13.161], [1.483, 6.124, 13.193], [-4.859, 3.123, 13.224], [-2.744, 4.034, 14.43], [-0.202, 2.012, 14.555], [-3.122, 7.752, 15.106], [-0.059, 6.33, 15.438], [-4.744, 3.698, 16.359], [-2.071, 2.398, 16.607], [-0.76, 4.463, 17.853], [-3.794, 5.91, 17.595], [-0.744, 0.612, 18.18], [-3.946, 2.198, 18.482], [1.422, 4.46, 19.52], [-2.048, 6.176, 19.644], [0.171, 2.28, 20.662], [-3.028, 3.907, 20.924], [-3.036, 7.708, 21.625], [0.21, 6.283, 21.206]]}}], "notes_on_the_results": {"notes": ["the search could add or remove atoms at the chemical potentials given, as if from a reservoir, and the interface energy includes what that gained; had the two crystals been their only source, with pure elements left over, the same cells would give 1.97 J/m², or less if those elements reacted in turn"]}, "run_times": ["structure search with the learned potential PET-MAD, 3 runs (132 to 144 atoms): 512 to 650 s each on 16 vCPUs (AMD EPYC).", "r²SCAN relaxation in our DFT code (144 atoms): 99 s on 16 vCPUs (AMD EPYC).", "r²SCAN single point in our DFT code (144 atoms): 259 s on 16 vCPUs (AMD EPYC)."]}